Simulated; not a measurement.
{"material": "amorphous Al₀.₆Ga₀.₄O₁.₅ on monolayer MoS₂", "family": "amorphous insulators on monolayer channels", "design": {"channel": "MoS2", "host": "Al", "guest": "Ga", "share": 0.4, "nitrogen": 0}, "what": "one cell of amorphous Al₀.₆Ga₀.₄O₁.₅", "formula": "Al30Ga20O75", "method": "Quenched from the melt with the learned potential PET-MAD, which also gave the vibrations, and relaxed with its cell in r²SCAN (our DFT code). The gap with vibrations is from one snapshot, so its difference from the gap at rest is noisy. A gap is at Γ. It passes over one filled level for every 20 anions, and up to as many empty ones that are spread over fewer than ten atoms. The optical permittivity is from r²SCAN in VASP.", "check_against_measurements": {"summary": "This method failed its check, against 20 barriers for holes by photoemission on MoS₂ and WS₂ of one or more layers. A change of insulator was 1.31 eV off (root mean square), where 0.5 was allowed and predicting no change gives 1.28. The values were 1.0 eV off, and the worst, one each of TiO₂ and ZnO, 2.5 eV. Three changes of channel on silica were 0.95 eV off, against 0.57. Six conduction edges by internal photoemission were from 0.4 eV too low to 1.4 eV too high. These figures are from before hydrogen was tethered to the anions in the melt. The channel's gap, which the barrier for electrons subtracts, is unchecked, as are the density, the permittivity and the bonds.", "properties": {}}, "caveats": ["By our own rule, a cell is partly crystallised if its cations' strongest Bragg peak is over half a perfect crystal's. Glassy ones have 0.15 to 0.4 of it, and some lie between.", "The hybrid's gaps of these glasses can miss those of real films by about 2 eV either way. Silica's is 9.9 eV against a measured 8.9 (Afanas'ev and Stesmans, 2000)."], "quench_ps": 14.4, "partly_crystallised": false, "density_g_cm3": 3.856, "optical_permittivity_zz": 2.97, "gap_ev": {"r2scan": 3.521, "hse06": 4.639, "dielectric_dependent_pbe0": 6.27, "dielectric_dependent_pbe0_with_vibrations": 6.219}, "cations": {"Al": {"anions_around": 4.467, "median_bond_angstrom": 1.807}, "Ga": {"anions_around": 4.6, "median_bond_angstrom": 1.888}}, "largest_force_left_ev_angstrom": 0.039, "structure_from_learned_potential": {"lattice_angstrom": [[11.37, 0.0, 0.0], [0.0, 11.37, 0.0], [0.0, 0.0, 11.37]], "sites_fractional": [["Al", 0.5204, 0.7168, 0.3628], ["O", 0.5254, 0.102, 0.6244], ["O", 0.5984, 0.0835, 0.9604], ["O", 0.2318, 0.8804, 0.4845], ["Al", 0.7237, 0.9221, 0.5375], ["O", 0.2022, 0.3008, 0.4878], ["O", 0.6029, 0.6378, 0.4863], ["Al", 0.9114, 0.037, 0.1529], ["O", 0.9677, 0.3095, 0.8752], ["Ga", 0.9938, 0.1853, 0.3755], ["Al", 0.1596, 0.9945, 0.9986], ["O", 0.8713, 0.6261, 0.4366], ["O", 0.0016, 0.8387, 0.5401], ["Al", 0.0937, 0.9185, 0.4372], ["O", 0.9563, 0.1796, 0.0928], ["Ga", 0.2299, 0.1376, 0.507], ["O", 0.6342, 0.2685, 0.5209], ["O", 0.4007, 0.277, 0.0], ["O", 0.479, 0.0771, 0.156], ["O", 0.0403, 0.5247, 0.2145], ["O", 0.0956, 0.096, 0.8941], ["Al", 0.3366, 0.6059, 0.2407], ["O", 0.4381, 0.8999, 0.9826], ["Ga", 0.4759, 0.7735, 0.0832], ["O", 0.9981, 0.4131, 0.6543], ["Al", 0.6961, 0.1835, 0.8906], ["O", 0.777, 0.011, 0.6602], ["O", 0.7505, 0.2548, 0.2962], ["Ga", 0.0075, 0.8225, 0.1633], ["O", 0.4301, 0.3521, 0.4322], ["Al", 0.0254, 0.7788, 0.6847], ["Ga", 0.9204, 0.2719, 0.642], ["O", 0.232, 0.6939, 0.3206], ["Al", 0.9006, 0.0196, 0.751], ["Al", 0.3501, 0.8511, 0.8664], ["O", 0.3033, 0.2392, 0.235], ["Ga", 0.2016, 0.6845, 0.9921], ["Al", 0.7256, 0.6056, 0.3888], ["O", 0.1493, 0.3489, 0.049], ["O", 0.4276, 0.8033, 0.4539], ["Al", 0.964, 0.1714, 0.9397], ["Al", 0.4132, 0.4395, 0.67], ["Al", 0.2913, 0.338, 0.3559], ["O", 0.6441, 0.8399, 0.0994], ["O", 0.3764, 0.1317, 0.4366], ["Al", 0.7196, 0.7155, 0.0315], ["O", 0.39, 0.1212, 0.8416], ["Al", 0.2716, 0.2528, 0.08], ["O", 0.4616, 0.5741, 0.3276], ["Ga", 0.8491, 0.4096, 0.931], ["O", 0.909, 0.0665, 0.3077], ["O", 0.84, 0.0988, 0.8772], ["O", 0.4016, 0.2867, 0.6628], ["O", 0.8921, 0.2581, 0.4793], ["Ga", 0.7865, 0.6354, 0.7832], ["O", 0.682, 0.46, 0.3652], ["Al", 0.5597, 0.703, 0.623], ["O", 0.2665, 0.9598, 0.2752], ["Al", 0.9495, 0.5794, 0.0945], ["O", 0.8186, 0.6479, 0.1287], ["O", 0.0022, 0.1393, 0.6905], ["O", 0.3272, 0.6498, 0.0901], ["Al", 0.7538, 0.3375, 0.4372], ["O", 0.5541, 0.4598, 0.6123], ["Al", 0.7288, 0.8441, 0.2535], ["O", 0.0956, 0.0743, 0.4457], ["Ga", 0.7422, 0.0926, 0.3228], ["Al", 0.9258, 0.5317, 0.5659], ["O", 0.18, 0.7377, 0.6882], ["O", 0.7714, 0.2434, 0.6956], ["O", 0.5699, 0.6518, 0.0101], ["O", 0.7925, 0.8522, 0.4129], ["O", 0.1757, 0.3183, 0.7742], ["O", 0.6457, 0.9718, 0.2744], ["O", 0.3676, 0.6972, 0.8602], ["O", 0.9171, 0.6529, 0.6757], ["O", 0.763, 0.0965, 0.1322], ["O", 0.247, 0.0989, 0.6614], ["O", 0.0471, 0.9667, 0.0999], ["O", 0.8573, 0.8837, 0.1716], ["O", 0.4061, 0.6737, 0.6458], ["Ga", 0.8022, 0.2635, 0.1388], ["Al", 0.2714, 0.6246, 0.7482], ["O", 0.7641, 0.4712, 0.8027], ["Ga", 0.4431, 0.2872, 0.843], ["Ga", 0.1285, 0.565, 0.3441], ["Ga", 0.1026, 0.4184, 0.8934], ["O", 0.0294, 0.8207, 0.3262], ["O", 0.3713, 0.9072, 0.7221], ["O", 0.893, 0.4006, 0.1184], ["Ga", 0.6248, 0.0097, 0.1091], ["Ga", 0.3613, 0.0859, 0.2672], ["O", 0.9807, 0.8939, 0.7706], ["O", 0.2735, 0.5023, 0.6457], ["O", 0.6239, 0.8365, 0.6048], ["O", 0.601, 0.2801, 0.8032], ["O", 0.0714, 0.2901, 0.2897], ["O", 0.7427, 0.2964, 0.9892], ["O", 0.6626, 0.7102, 0.2927], ["O", 0.1842, 0.5673, 0.8727], ["O", 0.2646, 0.0955, 0.0513], ["Al", 0.4768, 0.2294, 0.5299], ["Al", 0.1433, 0.1661, 0.7605], ["O", 0.7949, 0.7324, 0.9029], ["O", 0.9696, 0.521, 0.9488], ["Ga", 0.5344, 0.4766, 0.4406], ["O", 0.257, 0.4731, 0.2902], ["Al", 0.3136, 0.8326, 0.3468], ["O", 0.2112, 0.8556, 0.9414], ["Al", 0.6845, 0.3851, 0.6867], ["Al", 0.9197, 0.7723, 0.4288], ["Ga", 0.1513, 0.4098, 0.6014], ["Al", 0.6828, 0.1367, 0.6082], ["O", 0.0584, 0.7021, 0.0739], ["O", 0.7008, 0.0618, 0.4729], ["O", 0.6186, 0.6459, 0.7549], ["O", 0.4339, 0.7776, 0.2403], ["O", 0.0738, 0.5301, 0.4905], ["Al", 0.0408, 0.3702, 0.1663], ["O", 0.435, 0.4648, 0.8231], ["Ga", 0.5083, 0.6031, 0.8691], ["O", 0.79, 0.4427, 0.5658], ["Ga", 0.4304, 0.0876, 0.9972], ["Al", 0.3992, 0.0601, 0.7034], ["Ga", 0.3229, 0.8062, 0.5946]]}, "structure_after_r2scan": {"lattice_angstrom": [[11.329, -0.058, 0.202], [-0.058, 11.402, 0.009], [0.202, 0.009, 11.35]], "sites_fractional": [["Al", 0.5223, 0.7157, 0.3637], ["O", 0.5232, 0.1044, 0.6261], ["O", 0.6004, 0.0868, 0.9585], ["O", 0.2333, 0.881, 0.4883], ["Al", 0.7218, 0.9234, 0.5381], ["O", 0.2026, 0.2993, 0.4882], ["O", 0.6048, 0.6397, 0.4856], ["Al", 0.911, 0.0367, 0.1531], ["O", 0.969, 0.3088, 0.8756], ["Ga", 0.9931, 0.1808, 0.3754], ["Al", 0.1609, 0.9979, 0.9966], ["O", 0.8739, 0.6278, 0.4343], ["O", 0.004, 0.8382, 0.5368], ["Al", 0.1003, 0.9178, 0.4306], ["O", 0.9553, 0.1792, 0.0914], ["Ga", 0.2289, 0.1361, 0.5062], ["O", 0.6357, 0.2703, 0.5254], ["O", 0.4011, 0.2754, 0.9998], ["O", 0.4784, 0.0756, 0.1552], ["O", 0.0421, 0.5239, 0.2143], ["O", 0.0971, 0.0978, 0.8935], ["Al", 0.341, 0.6075, 0.2428], ["O", 0.441, 0.8994, 0.9825], ["Ga", 0.4773, 0.7753, 0.0826], ["O", 0.9955, 0.4126, 0.6556], ["Al", 0.6973, 0.1888, 0.8846], ["O", 0.7785, 0.0131, 0.6566], ["O", 0.7484, 0.2544, 0.2974], ["Ga", 0.0081, 0.8224, 0.1599], ["O", 0.433, 0.3513, 0.4321], ["Al", 0.0246, 0.7795, 0.6819], ["Ga", 0.9196, 0.2708, 0.6418], ["O", 0.234, 0.6932, 0.3254], ["Al", 0.8998, 0.0197, 0.7479], ["Al", 0.3525, 0.8525, 0.869], ["O", 0.3054, 0.2395, 0.237], ["Ga", 0.2056, 0.6828, 0.9932], ["Al", 0.7295, 0.6076, 0.3857], ["O", 0.1506, 0.3484, 0.0497], ["O", 0.4289, 0.8023, 0.4551], ["Al", 0.9625, 0.1705, 0.9385], ["Al", 0.4115, 0.4426, 0.6714], ["Al", 0.2954, 0.3398, 0.3568], ["O", 0.645, 0.8405, 0.0974], ["O", 0.379, 0.131, 0.4367], ["Al", 0.7201, 0.7137, 0.0316], ["O", 0.3875, 0.1185, 0.8423], ["Al", 0.2702, 0.2523, 0.0835], ["O", 0.4634, 0.5737, 0.3301], ["Ga", 0.8487, 0.4109, 0.9242], ["O", 0.9051, 0.0659, 0.3074], ["O", 0.8401, 0.0994, 0.8751], ["O", 0.4012, 0.2901, 0.665], ["O", 0.8897, 0.2546, 0.4803], ["Ga", 0.7838, 0.6355, 0.7814], ["O", 0.6872, 0.4611, 0.3655], ["Al", 0.5603, 0.702, 0.6246], ["O", 0.265, 0.9578, 0.2811], ["Al", 0.9479, 0.5742, 0.0962], ["O", 0.8163, 0.6441, 0.1261], ["O", 0.0034, 0.1407, 0.6886], ["O", 0.3277, 0.6507, 0.0924], ["Al", 0.7561, 0.3382, 0.4367], ["O", 0.5544, 0.4622, 0.6119], ["Al", 0.7279, 0.8464, 0.2539], ["O", 0.096, 0.073, 0.4439], ["Ga", 0.7373, 0.0925, 0.3218], ["Al", 0.9267, 0.5311, 0.5648], ["O", 0.1779, 0.7353, 0.6882], ["O", 0.7687, 0.2417, 0.7002], ["O", 0.5688, 0.652, 0.0096], ["O", 0.7914, 0.8523, 0.413], ["O", 0.1764, 0.3191, 0.7717], ["O", 0.641, 0.9703, 0.2753], ["O", 0.3631, 0.6983, 0.8636], ["O", 0.9163, 0.653, 0.6722], ["O", 0.7616, 0.0958, 0.1334], ["O", 0.2473, 0.0984, 0.6607], ["O", 0.0477, 0.9685, 0.1], ["O", 0.8572, 0.883, 0.1696], ["O", 0.4059, 0.6735, 0.649], ["Ga", 0.802, 0.2637, 0.1375], ["Al", 0.27, 0.6248, 0.7483], ["O", 0.7631, 0.4712, 0.8002], ["Ga", 0.4381, 0.2869, 0.8401], ["Ga", 0.1287, 0.5638, 0.3422], ["Ga", 0.1041, 0.4167, 0.8949], ["O", 0.0309, 0.8237, 0.322], ["O", 0.37, 0.9058, 0.7229], ["O", 0.8939, 0.4005, 0.1254], ["Ga", 0.6246, 0.0091, 0.1066], ["Ga", 0.3602, 0.0859, 0.2689], ["O", 0.979, 0.8953, 0.7671], ["O", 0.2726, 0.5032, 0.6445], ["O", 0.622, 0.8371, 0.6094], ["O", 0.5978, 0.286, 0.8051], ["O", 0.0709, 0.2875, 0.2889], ["O", 0.7448, 0.2969, 0.9879], ["O", 0.665, 0.7104, 0.2907], ["O", 0.1856, 0.5647, 0.8752], ["O", 0.2636, 0.0962, 0.0551], ["Al", 0.4767, 0.2302, 0.5314], ["Al", 0.1425, 0.1676, 0.7584], ["O", 0.7963, 0.7313, 0.9007], ["O", 0.969, 0.5188, 0.9488], ["Ga", 0.5369, 0.4772, 0.4406], ["O", 0.2602, 0.4731, 0.2906], ["Al", 0.3164, 0.8311, 0.3496], ["O", 0.2119, 0.8588, 0.9433], ["Al", 0.6817, 0.3851, 0.6861], ["Al", 0.9202, 0.7752, 0.428], ["Ga", 0.1511, 0.4093, 0.6023], ["Al", 0.6824, 0.1374, 0.6081], ["O", 0.0581, 0.6999, 0.0726], ["O", 0.6952, 0.0608, 0.4731], ["O", 0.617, 0.6452, 0.7556], ["O", 0.4357, 0.7744, 0.2417], ["O", 0.0741, 0.5273, 0.4898], ["Al", 0.0403, 0.3697, 0.1688], ["O", 0.4292, 0.4666, 0.8244], ["Ga", 0.5034, 0.603, 0.8721], ["O", 0.7918, 0.4411, 0.5646], ["Ga", 0.4323, 0.0917, 0.9972], ["Al", 0.3958, 0.0576, 0.7039], ["Ga", 0.3221, 0.8052, 0.5963]]}, "run_times": ["r²SCAN and HSE06 on the channel in our DFT code, 2 runs (3 to 12 atoms): 8 to 30 s each on 16 vCPUs (AMD EPYC, Intel Xeon).", "melt, quench and vibrations of the glass with PET-MAD, 6 runs (125 atoms): 2,132 to 4,314 s each on 4 vCPUs (AMD EPYC).", "r²SCAN relaxation of the glass in our DFT code, 6 runs (125 atoms): 94 to 353 s each on 16 vCPUs (AMD EPYC, Intel Xeon).", "levels of the glass in our DFT code, once with HSE06 and twice with dielectric-dependent PBE0, 6 runs (125 atoms): 272 to 484 s each on 16 vCPUs (AMD EPYC, Intel Xeon).", "melt and quench of the film with PET-MAD, 16 runs (147 atoms): 997 to 3,388 s each on 4 vCPUs (AMD EPYC, Intel Xeon).", "relaxation of the sheet on the film with PET-MAD and D3, 16 runs (183 atoms): 475 to 765 s each on 4 vCPUs (AMD EPYC).", "r²SCAN+rVV10 relaxation of the stack in our DFT code, 16 runs (183 atoms): 52 to 253 s each on 16 vCPUs (AMD EPYC, Intel Xeon)."]}